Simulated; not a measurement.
{"formula": "CeAm3O8", "space_group": "R-3m", "property": "relaxed structure and formation energy", "method": {"name": "r²SCAN", "program": "dft", "known_error": "On compounds of Pa to Cm in our tests, with or without rVV10, it missed over 50 measured formation enthalpies by 0.07 to 0.08 eV per atom and 147 volumes by 2.2% on average."}, "notes": ["DFT took every step of the relaxation. No distortion of lower symmetry was looked for, except any that an order of spins or orbitals brings, so the crystal may be unstable against one.", "The values with spin–orbit coupling rest on a further run, with no atom moved and the spins started along c. All the others leave it out. With Pa to Cm we haven't tested the coupling's effect on the formation energy against measurement, and it can differ much between functionals and between programs.", "The hull is built from a list of measured and predicted phases of these elements, in the same method. Most of those were relaxed by a learned potential and then loosely by DFT, which in a few left the potential's cell as it was.", "In our tests the cohesive energies of Th to Cm missed by up to 1 eV per atom.", "The density takes Am's mass number as 243.", "The states at the Fermi level are averaged over about 0.1 eV.", "A label such as Am1 counts that element's sites, in the structure's order.", "The formation energy is relative to fcc Ce, distorted double hcp Am (antiferromagnetic in r²SCAN, unlike the real metal) and O₂ molecules.", "Nearly all the compounds of Am from which the hull is built are copies of like elements' compounds, so a missing competing phase is likelier than usual.", "r²SCAN leaves the 4f electron of trivalent Ce at the Fermi level, which can make an insulator a metal. A partly filled 4f shell has several states in r²SCAN, and a calculation can end in one that is up to 0.1 eV per atom above the lowest.", "A partly filled 5f shell has several states in r²SCAN, and a calculation can end in one that is up to 0.1 eV per atom above the lowest, with another gap and another ranking of the magnetic orders. In our tests against measurement, r²SCAN bound trivalent americium too weakly, by about 0.8 eV for each Am atom, and tetravalent by 0.4. So it can make americium divalent where it really isn't.", "The moments on americium are the spins alone, without the orbital moment, which opposes the spin and is usually as large or larger. The real moments on americium, and their order, may be quite different, or they may vanish.", "Americium has no stable isotope, so this crystal is radioactive.", "r²SCAN can give a metal moments that are too large, or that the real one lacks, and can choose the wrong order."], "caution": "Some of these results are doubtful; see the notes after them.", "structure": {"cell": {"a": 3.804, "c": 37.617}, "sites": [["Ce", "3a", 0, 0, 0], ["Am", "3b", 0, 0, 0.5], ["Am", "6c", 0, 0, 0.2493], ["O", "6c", 0, 0, 0.0638], ["O", "6c", 0, 0, 0.1869], ["O", "6c", 0, 0, 0.312], ["O", "6c", 0, 0, 0.4387]], "relaxed_in": "r²SCAN", "before_relaxation": {"source": "a guess, made by putting other elements into another crystal's structure, with its cell estimated from like compounds, by learned potentials and a fit to DFT's volumes", "space_group": "R-3m", "cell": {"a": 3.818, "c": 37.343}, "sites": [["Ce", "3a", 0, 0, 0], ["Am", "3b", 0, 0, 0.5], ["Am", "6c", 0, 0, 0.2493], ["O", "6c", 0, 0, 0.0641], ["O", "6c", 0, 0, 0.187], ["O", "6c", 0, 0, 0.3116], ["O", "6c", 0, 0, 0.4383]]}}, "values": {"formation_energy_eV_per_atom": -3.241, "energy_above_hull_meV_per_atom": 7, "cohesive_energy_eV_per_atom": 6.04, "band_gap_eV": 0.0, "states_at_fermi_level_per_eV_per_atom": 0.55, "unenhanced_sommerfeld_coefficient_mJ_per_K2_per_mol_of_atoms": 1.3, "density_g_per_cm3": 10.54, "volume_Å3_per_atom": 13.09, "magnetic_order": "ferromagnetic", "kind_of_order_is_decided_in_this_method": false, "net_moment_μB_per_formula_unit": 15.0, "formation_energy_with_spin_orbit_eV_per_atom": -3.333, "band_gap_with_spin_orbit_eV": 0.0, "states_at_fermi_level_with_spin_orbit_per_eV_per_atom": 0.63, "dimensions_of_bonding": 3, "is_polar": false, "nearest_neighbours_Å": {"Am–O": 2.31, "Ce–O": 2.34}, "neighbours": {"Ce": "8 O (6 at 2.34 and 2 at 2.40 Å) [CeO₈ cube]", "Am1 and Am2": "8 O at 2.31 to 2.36 Å [AmO₈ cube]", "O1": "3 Am at 2.32 Å and 1 Ce at 2.40 Å", "O2 and O4": "4 Am at 2.31 to 2.35 Å", "O3": "3 Ce at 2.34 Å and 1 Am at 2.36 Å"}, "shortest_distances_of_other_pairs_Å": {"Ce–Ce": 3.8, "Am–Am": 3.8, "Ce–Am": 3.85}, "lowest_mixture_of_other_formulas": [{"formula": "AmO2", "space_group": "Fm-3m", "share_of_atoms": 0.75, "formation_energy_eV_per_atom": -3.092}, {"formula": "CeO2", "space_group": "Fm-3m", "share_of_atoms": 0.25, "formation_energy_eV_per_atom": -3.718, "structure_is_from": "the Materials Project"}], "energy_above_that_mixture_meV_per_atom": 7}, "notes_on_the_results": {"notes": ["Through its 8 O, Ce shares edges with 6 Ce and 6 Am. Through its 8 O, Am1 shares edges with 12 Am. Through its 8 O, Am2 shares edges with 3 Ce and 9 Am.", "Another structure of this formula, one built by analogy in space group Cmmm, lies 2 meV per atom above the crystal, which counts as a tie, and has nearly the same volume.", "The relaxed crystal is itself among the listed phases, one built by analogy with a form of CeTh₃O₈.", "The magnetic order is undecided, since the lowest states are too close to rank with confidence.", "r²SCAN puts the filled 5f levels of americium too high and the empty ones too low, which can close a gap, and then makes its magnetic order unreliable. Such salts are usually insulators, so the real crystal may well have a gap."]}, "run_times": {"relaxation_and_ground_state": ["r²SCAN single point, 11 runs (12 atoms, spin-polarised): from 13 s to 26 s (both of those: 128 k-points, light settings) on 4 vCPUs (AMD EPYC), summing to 3.6 min.", "r²SCAN single point, 11 runs (spin-polarised): from 14 s (24 atoms, 100 k-points, light settings) to 3.9 min (48 atoms, 64 k-points, light settings) on 16 vCPUs, summing to 13 min.", "r²SCAN relaxation (12 atoms, 256 k-points, spin-polarised, 6 steps): 38 s on 16 vCPUs (AMD EPYC).", "r²SCAN single point with band energies, 3 runs (12 atoms, 722 k-points, spin-polarised): from 25 s (bands at 23 k-points) to 57 s (bands at 160 k-points) on 16 vCPUs, summing to 2.2 min.", "r²SCAN single point with density of states (12 atoms, 128 k-points, 1,024-point k-mesh for the density of states, spin-polarised): 12 s on 16 vCPUs (AMD EPYC).", "r²SCAN+SOC single point with density of states (12 atoms, 128 k-points, 1,024-point k-mesh for the density of states): 2.0 min on 16 vCPUs (Intel Xeon).", "Together these used 5.0 vCPU-hours."]}}